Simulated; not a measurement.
{"formula": "CaMgSi", "space_group": "Pnma", "property": "vacancy", "of": {"defect": "Ca vacancy", "charge": 0}, "method": {"name": "r²SCAN supercell, relaxed in a fixed cell", "program": "dft", "known_error": "In 25 pure metals the vacancy's energy was 0.3 eV from the measured one on average and up to 1.1 eV off, and five vacancies other than O's in compounds with a gap were 0.2 to 1.1 eV too low; no alloy or metallic compound was checked, and of magnetic compounds only two oxides, whose O vacancies were 0.3 and 0.9 eV too high."}, "notes": ["Only the neutral defect was calculated, though in a crystal with a gap a charged one may cost less."], "caution": "The crystal's structure or ground state is in some doubt; see the notes after the results.", "values": {"formation_energy_with_its_atom_put_in_its_element_eV": null, "element_as": null, "change_of_net_moment_muB": null}, "structure": {"cell": {"a": 7.473, "b": 4.426, "c": 8.272}, "sites": [["Ca", "4c", 0.0189, 0.25, 0.1811], ["Mg", "4c", 0.1435, 0.25, 0.5639], ["Si", "4c", 0.271, 0.25, 0.8861]], "relaxed_in": "r²SCAN", "starting_structure": "a measured one from the Crystallography Open Database"}, "ground_state": {"method": "r²SCAN", "program": "dft", "energy_above_hull_meV_per_atom": 0, "magnetic_order": "none"}, "notes_on_the_results": {"notes": ["Its energy isn't settled. The electrons or holes that it frees crowd the bands of so small a supercell, which can make its energy far too high. In a supercell of 72 atoms that repeats every 11.1 Å, the calculation gave 2.32 eV for the vacancy, against fcc Ca (space group Fm-3m). That is after 0.53 eV was taken off, by an estimate, for electrons or holes that crowd the bands. A lone vacancy's energy in this crystal may be very different, so nothing here counts as a value. A learned potential (PET-OMat) gave DFT its first guess.", "The remaining notes are on the crystal's structure and ground state.", "Learned potentials relaxed some other structures of this formula and put them higher, and DFT didn't calculate them, so one may still be lower.", "In r²SCAN, a gap as narrow as this crystal's is often half the real one, or less."]}, "run_times": {"this_property": ["The learned potential PET-OMat, relaxations of a supercell with a vacancy (71 atoms, 1 defect position): 49 s on 16 vCPUs (AMD EPYC).", "r²SCAN relaxation in a fixed cell, 2 runs (8 k-points, 4 steps): 36 s (71 atoms) and 38 s (72 atoms) on 16 vCPUs (AMD EPYC).", "r²SCAN single point, 4 runs (71 atoms): from 21 s (8 k-points) to 63 s (32 k-points) on 16 vCPUs (AMD EPYC), summing to 3.2 min.", "r²SCAN single point, 2 runs (12 atoms): 9 s (48 k-points) and 17 s (192 k-points) on 4 vCPUs (AMD EPYC).", "Together these used 87 vCPU-minutes.", "Its runs, timed or not, include those on the perfect crystal, but not any shared ones behind its element's energy."]}}